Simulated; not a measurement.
{"formula": "LiBiMnF6", "space_group": "P-31c", "property": "band gap", "method": {"name": "HSE06, without phonons or spin–orbit coupling, but for the values that name the coupling", "program": "dft", "known_error": "In our tests on 44 magnetic insulators of 3d metals, HSE06 missed the measured gap, mostly an edge of absorption, by 0.7 eV on average, and was usually too wide."}, "notes": ["HSE06's band edges were sought on its k-mesh, at points where the ground state's bands lie at or near their edges, and where its own levels pointed to a narrower gap. So a place that symmetry doesn't fix is usually taken from those bands, and is only rough.", "Excitations within a partly filled d shell can absorb light far below this gap.", "That is with the moments along c, and is only an estimate, since a magnet's band edges may be other states in the two methods.", "Coordinates of k are in the reciprocal axes of the conventional cell.", "The remaining notes are on the crystal's structure and ground state.", "r²SCAN+U can choose the wrong magnetic order, or give one to a crystal that really has none."], "caution": "The crystal's structure or ground state is in some doubt; see the notes after the results.", "structure": {"cell": {"a": 5.292, "c": 9.973}, "sites": [["Li", "2c", "1/3", "2/3", 0.25], ["Bi", "2b", 0, 0, 0], ["Mn", "2d", "2/3", "1/3", 0.25], ["F", "12i", 0.011, 0.3532, 0.1358]], "relaxed_in": "r²SCAN+U (U = 1.7 eV on Mn)", "starting_structure": "a calculated one from the Alexandria database"}, "values": {"band_gap_eV": 4.87, "gap_type": "indirect", "valence_top_at": "near k = (0.33, 0.33, 0.49)", "conduction_bottom_at": "Γ", "least_direct_gap_eV": 5.07, "least_direct_gap_at": "M", "band_gap_with_spin_orbit_eV": 3.91, "sizes_of_the_largest_moments_within_atomic_spheres_μB": {"Mn": 4.26}}, "ground_state": {"method": "r²SCAN+U", "program": "dft", "energy_above_hull_meV_per_atom": 33, "band_gap_eV": 3.9, "band_gap_with_spin_orbit_eV": 2.94, "magnetic_order": "antiferromagnetic", "kind_of_order_is_decided_in_this_method": false}, "notes_on_the_results": {"notes": ["The gap with spin–orbit coupling is HSE06's, less the 0.96 eV that the coupling takes from the gap in r²SCAN+U on this structure.", "The remaining notes are on the crystal's structure and ground state.", "The magnetic order is undecided, since the lowest states are too close to rank with confidence.", "The gap depends on the order: in r²SCAN+U and on the same k-points, another state, with a net moment of 5.0 μB per formula unit, has a gap that is 0.25 eV narrower."]}, "run_times": {"this_property": ["HSE06 single point with band energies (18 atoms, 32 k-points, bands at 1 k-point, spin-polarised): 65 s on 16 vCPUs (Intel Xeon)."]}}